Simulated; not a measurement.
{"formula": "C3H5CdNO2S", "space_group": "P2_12_12_1", "property": "band gap", "method": {"name": "HSE06, without phonons or spin–orbit coupling, but for the values that name the coupling", "program": "dft", "known_error": "In our tests on crystals other than halides to which it gave 4 to 6 eV, HSE06 missed 14 measured band gaps by 0.4 eV on average, nearly always too narrow, and 28 edges of absorption by as much, either way."}, "notes": ["HSE06's band edges were sought on its k-mesh, at points where the ground state's bands lie at or near their edges, and where its own levels pointed to a narrower gap. So a place that symmetry doesn't fix is usually taken from those bands, and is only rough.", "Coordinates of k are in the reciprocal axes of the conventional cell."], "structure": {"cell": {"a": 5.583, "b": 9.466, "c": 9.488}, "sites": [["N", "4a", 0.0506, 0.007, 0.4244], ["H", "4a", 0.0048, 0.3983, 0.4532], ["H", "4a", 0.0158, 0.4659, 0.1667], ["H", "4a", 0.0678, 0.4905, 0.6116], ["H", "4a", 0.1466, 0.6979, 0.0739], ["H", "4a", 0.1955, 0.065, 0.3944], ["Cd", "4a", 0.1472, 0.8374, 0.5919], ["C", "4a", 0.0476, 0.6429, 0.8623], ["C", "4a", 0.1251, 0.6011, 0.0115], ["C", "4a", 0.1302, 0.4696, 0.5048], ["O", "4a", 0.1128, 0.0737, 0.6987], ["O", "4a", 0.1647, 0.745, 0.8099], ["S", "4a", 0.1305, 0.6351, 0.4042]], "relaxed_in": "r²SCAN+rVV10", "starting_structure": "a measured one from the Crystallography Open Database"}, "values": {"band_gap_eV": 4.53, "gap_type": "indirect", "valence_top_at": "near k = (0.49, 0, 0)", "conduction_bottom_at": "Γ", "least_direct_gap_eV": 4.93, "least_direct_gap_at": "Γ", "band_gap_with_spin_orbit_eV": 4.52}, "ground_state": {"method": "r²SCAN+rVV10", "program": "dft", "energy_above_hull_meV_per_atom": 152, "band_gap_eV": 3.73, "magnetic_order": "none"}, "notes_on_the_results": {"notes": ["The gap with spin–orbit coupling is HSE06's, less the 0.01 eV that the coupling takes from the gap in r²SCAN on this structure."]}, "run_times": {"this_property": ["HSE06 single point with band energies (52 atoms, 12 k-points, bands at 4 k-points): 29 s on 16 vCPUs (AMD EPYC).", "r²SCAN single point (52 atoms, 24 k-points): 27 s on 4 vCPUs (AMD EPYC).", "r²SCAN single point (52 atoms, 72 k-points): 17 s on 16 vCPUs (AMD EPYC).", "r²SCAN single point with band energies, 3 runs (52 atoms, 24 k-points): from 12 s (bands at 7 k-points) to 35 s (bands at 58 k-points) on 16 vCPUs (AMD EPYC), summing to 64 s.", "r²SCAN+SOC single point with band energies (52 atoms, 24 k-points, with a search for the band edges over many further k-points): 2.9 min on 16 vCPUs (AMD EPYC).", "Together these used 77 vCPU-minutes.", "Of these, the runs added for a study of the band edges with spin–orbit coupling (methods run: r²SCAN, r²SCAN+SOC) used 70 vCPU-minutes.", "A calculation may also rest on runs that weren't added for it."]}}